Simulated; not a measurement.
{"material": "amorphous Ge₃₄Te₆₆", "nominal_atomic_percent": {"Ge": 34.0, "Te": 66.0}, "how_its_cells_were_made": "A learned potential (a NEP) cooled 6 melts of about 100 atoms (starting temperature 1200 K) at 0.7 K/ps, under 0.3 GPa, and another, PET-MAD, annealed them. VASP, in r²SCAN+rVV10 without spin, then relaxed each glass's atoms and volume at 0 K. The melts were cooled under a load, which was chosen to bring six trial glasses near their measured densities. So fast a quench leaves more disorder than a real glass has, and the composition may really crystallise or unmix.", "cell": "Number 6 of 6. One cell's values scatter about the glass's.", "atoms_in_the_cell": {"Ge": 34, "Te": 66}, "structure": {"method": "A learned potential's quench, last relaxed in r²SCAN+rVV10 by our DFT code.", "cubic_cell_side_angstrom": 14.941, "positions_angstrom": {"Ge": [[8.57, 1.86, 14.68], [6.87, 9.94, 12.32], [1.43, 4.56, 4.62], [8.86, 7.14, 10.2], [14.68, 1.83, 2.65], [3.18, 12.7, 5.53], [4.4, 6.84, 5.17], [1.16, 4.66, 12.72], [6.82, 7.17, 5.5], [6.33, 10.09, 8.66], [9.72, 5.02, 7.2], [13.83, 12.27, 2.07], [8.49, 6.44, 13.98], [0.84, 0.12, 7.98], [2.28, 10.25, 0.16], [12.76, 9.23, 4.37], [5.77, 9.78, 14.47], [6.27, 6.47, 1.88], [11.76, 0.25, 9.54], [10.21, 2.14, 9.05], [12.41, 4.57, 4.58], [14.13, 6.85, 10.17], [14.16, 12.01, 9.22], [6.41, 2.49, 1.14], [10.76, 12.04, 4.04], [14.35, 11.56, 13.48], [13.96, 12.74, 5.76], [3.98, 1.63, 4.6], [14.73, 0.15, 14.59], [4.04, 2.14, 9.28], [4.49, 2.5, 13.14], [14.02, 7.33, 13.81], [7.27, 0.53, 10.81], [3.08, 10.29, 11.13]], "Te": [[2.06, 12.14, 13.21], [0.18, 10.7, 4.23], [3.47, 4.67, 6.28], [6.11, 11.51, 6.5], [5.41, 1.04, 7.32], [13.09, 0.43, 7.34], [8.23, 6.07, 3.59], [13.43, 0.99, 11.38], [4.54, 0.89, 0.38], [1.06, 5.92, 0.04], [0.78, 6.71, 8.12], [5.25, 12.18, 0.36], [0.66, 8.32, 11.77], [9.86, 3.76, 13.31], [4.48, 8.2, 8.74], [7.62, 8.55, 0.9], [1.02, 14.39, 2.0], [11.01, 6.56, 5.58], [13.41, 2.33, 0.25], [0.43, 14.07, 10.6], [8.18, 14.06, 8.77], [1.54, 2.57, 8.7], [12.69, 13.32, 14.49], [14.36, 3.52, 5.98], [10.5, 0.64, 1.1], [5.64, 11.66, 10.73], [11.39, 10.78, 6.21], [2.16, 3.12, 2.56], [3.88, 7.1, 2.67], [7.49, 9.61, 4.94], [5.89, 4.79, 14.79], [1.12, 14.55, 5.24], [8.55, 14.75, 12.98], [13.47, 5.55, 2.38], [11.42, 4.48, 9.12], [3.19, 8.85, 6.33], [14.08, 8.88, 7.29], [12.08, 8.12, 9.09], [6.5, 7.51, 11.5], [1.83, 2.19, 12.91], [13.6, 4.84, 11.81], [2.58, 6.07, 11.0], [9.28, 2.44, 6.47], [10.39, 8.06, 12.48], [1.87, 11.29, 8.92], [8.01, 2.98, 10.27], [13.13, 10.71, 11.35], [8.42, 13.18, 4.18], [4.88, 4.34, 10.35], [14.68, 9.63, 0.45], [8.41, 13.67, 1.49], [0.41, 6.89, 3.93], [8.82, 9.49, 8.88], [9.36, 10.57, 12.85], [4.62, 0.43, 11.29], [3.36, 11.42, 2.24], [3.8, 13.68, 8.07], [7.26, 5.81, 7.72], [11.36, 10.41, 2.15], [6.27, 2.87, 3.68], [10.43, 12.99, 9.99], [10.77, 2.56, 4.1], [3.69, 8.26, 14.16], [10.34, 5.19, 0.69], [4.91, 14.1, 4.0], [12.52, 13.98, 3.75]]}}, "density": {"method": "The volume that VASP's r²SCAN+rVV10 gave after the learned potential's quench.", "known_error": "It was about 4% under the measured density in 32 chalcogenide glasses and films.", "g_per_cm3": 5.42}, "thermal_conductivity": {"method": "Calculated by the harmonic theory of Allen and Feldman, in r²SCAN+rVV10 without spin, by our plane-wave PAW DFT code. That relaxed the cell's atoms again at its volume, to 0.003 eV/Å, and found its force constants by perturbation theory, at 300 eV and Γ. They were interpolated to 4×4×4 wavevectors. The long-ranged forces of the Born charges are left out in this cell, where the filled and empty levels at that k-point, which may be a defect's, lie within 0.5 eV, and the levels there are smeared by 0.05 eV. A mode's diffusivity sums its couplings to the others by the heat flux, and we gave that sum's delta function a Gaussian's standard deviation of 0.28 meV, which is four spacings of the lower half of the modes. The modes have Bose–Einstein statistics, and the structure is frozen at every temperature. Anharmonicity, the long free paths of sound waves, any electrons' heat and a film's interfaces are left out.", "known_error": "It usually reads low, and it failed its check on changes. For about 35 chalcogenide glasses and films at room temperature, it gave a median of about 0.75 of the measured value, and 0.6 to 1.15 for eight in ten. Most bulk selenides read about 0.7, as did Ge₂Sb₂Te₅, the best-measured film, while one laboratory's films and two Te-rich glasses mostly read high. It followed the changes among bulk Ge–Ga–Se glasses, but among like tellurides it did worse than assuming none. Other temperatures are unchecked, and many such glasses soften or crystallise below 600 K.", "cautions": ["Some of these results are doubtful; see the notes after them."], "at_300_k_w_per_m_k": 0.13, "along_x_y_and_z_at_300_k_w_per_m_k": [0.129, 0.119, 0.142], "by_temperature_w_per_m_k": {"100 K": 0.123, "150 K": 0.127, "200 K": 0.129, "250 K": 0.13, "300 K": 0.13, "400 K": 0.131, "500 K": 0.131, "600 K": 0.131}, "notes_on_the_results": {"cautions": ["In this cell, some interpolated modes away from Γ are imaginary, and are left out."]}}, "run_times": ["r²SCAN+rVV10 relaxation, perturbation theory and Allen–Feldman sums in our DFT code (100 atoms): 3,156 s on 16 vCPUs (AMD EPYC)."]}